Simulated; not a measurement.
{"formula": "BaNbF6", "space_group": "R-3m", "property": "orbital make-up of the electronic states", "method": {"name": "r²SCAN, with Löwdin's projections of the states", "program": "our DFT code", "known_error": "In our tests on 61 crystals, our DFT code and VASP agreed within 0.05 eV on a centre and 1 point on a share nine times in ten, but another choice of orbitals often changes a share by 10 to 60% of itself, and typically moves a centre by 0.1 eV, or by 0.3 for an early metal's d and 0.7 for a metal's p."}, "notes": ["Our DFT code projects the states on free atoms' orbitals, made orthogonal by Löwdin's method, and our own script averages over energy, so counts and shares are approximate.", "A shell's centre is the mean energy of the middle 80% of its filled states, over all its element's atoms, and its marks are the means around their 10% and 90% points. Its count includes its share of the bonds, so a formally empty shell has one too.", "What a shell has below the lowest energy that is counted, as in the 2s bands of N, O and F, is left out, so its count can be short.", "Energies are from the valence-band top, and states are counted down to −12 eV, or −17 for Ba 5p. A shell may have gaps between its marks, so its centre is a mean and needn't be a level. Weight in a distant band can pull a mark far out, and the centre too.", "The shares of the highest filled and the lowest empty state are means over any states that are degenerate with them. Those within 0.3 eV can differ, since a flatter band nearby can outweigh that state.", "The rest of the states lies in shells that aren't named, such as most elements' outer s, or in no orbital, as between the atoms. Most metals' empty p shells aren't projected on, so their neighbours' counts and shares take in part of that weight.", "The empty d shell of Ba is projected on for the shares, and not for the counts.", "The d shell of Ba is wide enough to take in part of the neighbours' states, so its weight in the filled states can be too high.", "These states are calculated without spin–orbit coupling, which would split Ba 5p.", "The remaining notes are on the crystal's structure and ground state.", "r²SCAN can choose the wrong magnetic order, or give one to a crystal that really has none."], "caution": "The crystal's structure or ground state is in some doubt; see the notes after the results.", "values": {"filled_shells": {"Ba 5p": {"electrons_per_atom": 6.0, "centre_eV": -13.58, "lower_mark_eV": -13.7, "upper_mark_eV": -12.7}, "Nb 4d": {"electrons_per_atom": 2.5, "centre_eV": -5.83, "lower_mark_eV": -8.3, "upper_mark_eV": 0.0}, "F 2p": {"electrons_per_atom": 5.6, "centre_eV": -6.63, "lower_mark_eV": -8.0, "upper_mark_eV": -5.7}}, "shares_within_0.3_eV_of_the_valence_band_top_percent": {"Nb 4d": 74, "F 2p": 21, "Ba 5d": 1, "the rest": 4}, "shares_within_0.3_eV_of_the_conduction_band_bottom_percent": {"Nb 4d": 77, "F 2p": 18, "Ba 5d": 1, "the rest": 3}, "shares_of_the_highest_filled_state_percent": {"Nb 4d": 75, "F 2p": 22, "the rest": 3}, "shares_of_the_lowest_empty_state_percent": {"Nb 4d": 78, "F 2p": 16, "Ba 5d": 2, "the rest": 3}, "other_spins_edge_below_the_valence_band_top_eV": 5.2, "other_spins_edge_above_the_conduction_band_bottom_eV": 0.46, "top_and_bottom_have_opposite_spins": false}, "structure": {"cell": {"a": 7.597, "c": 7.292}, "sites": [["Ba", "3a", 0, 0, 0], ["Nb", "3b", 0, 0, 0.5], ["F", "18h", 0.1226, 0.8774, 0.657]], "relaxed_in": "r²SCAN", "starting_structure": "a calculated one, made by putting other elements into a structure from the Materials Project or the Crystallography Open Database and relaxing it with the learned potential PET-OMat"}, "ground_state": {"method": "r²SCAN", "program": "our DFT code", "energy_above_hull_meV_per_atom": 45, "magnetic_order": "ferromagnetic", "kind_of_order_is_decided_in_this_method": false}, "notes_on_the_results": {"notes": ["The highest energy at which Ba 5p holds most of the states is −13.41 eV, and the next band begins 4.75 eV above that.", "The remaining notes are on the crystal's structure and ground state.", "Another structure of this formula, one from OQMD in space group C2/m, lies 6 meV per atom below the crystal.", "The magnetic order is undecided, since the lowest states are too close to rank with confidence.", "The gap depends on the order: in r²SCAN and on the same k-points, another state, with opposed spins and no net moment, has a gap that is 0.10 eV wider.", "Without a U, the gap in r²SCAN of a compound with moments on an open d shell can be several times too narrow."]}, "run_times": {"this_property": ["Our DFT code, r²SCAN single point with density of states, 2 runs (8 atoms, 6×6×6 k-mesh, 12×12×12 k-mesh for the density of states, spin-polarised): 13 to 15 s each on 16 vCPUs (AMD EPYC).", "Of these, the runs added for the analysis of the shells (methods run: r²SCAN) used 3.5 vCPU-minutes.", "Of these, the runs added for the analysis of the band edges (methods run: r²SCAN) used 4.0 vCPU-minutes.", "A calculation may also rest on runs that weren't added for it."]}}